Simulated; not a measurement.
{"formula": "NiMnSe2", "space_group": "P-3m1", "property": "orbital make-up of the electronic states", "method": {"name": "r²SCAN, with Löwdin's projections of the states", "program": "our DFT code", "known_error": "In our tests on 61 crystals, our DFT code and VASP agreed within 0.05 eV on a centre and 1 point on a share nine times in ten, but another choice of orbitals often changes a share by 10 to 60% of itself, and typically moves a centre by 0.1 eV, or by 0.3 for an early metal's d and 0.7 for a metal's p."}, "notes": ["Our DFT code projects the states on free atoms' orbitals, made orthogonal by Löwdin's method, and our own script averages over energy, so counts and shares are approximate.", "A shell's centre is the mean energy of the middle 80% of its filled states, over all its element's atoms, and its marks are the means around their 10% and 90% points. Its count includes its share of the bonds, so a formally empty shell has one too.", "Energies are from the valence-band top, and states are counted down to −12 eV, or −17 for Se 4p. A shell may have gaps between its marks, so its centre is a mean and needn't be a level. Weight in a distant band can pull a mark far out, and the centre too.", "The shares of the highest filled and the lowest empty state are means over any states that are degenerate with them. Those within 0.3 eV can differ, since a flatter band nearby can outweigh that state.", "The rest of the states lies in shells that aren't named, such as most elements' outer s, or in no orbital, as between the atoms. Most metals' empty p shells aren't projected on, so their neighbours' counts and shares take in part of that weight.", "These states are calculated without spin–orbit coupling, which would split Se 4p.", "The remaining notes are on the crystal's structure and ground state.", "r²SCAN's large moments can open a gap in a chalcogenide or pnictide of Fe, Co or Ni that is really a metal, as FeSe is, though a real gap may also be over twice as wide.", "r²SCAN can choose the wrong magnetic order, or give one to a crystal that really has none."], "structure": {"cell": {"a": 3.727, "c": 5.924}, "sites": [["Ni", "1a", 0, 0, 0], ["Mn", "1b", 0, 0, 0.5], ["Se", "2d", "1/3", "2/3", 0.2335]], "relaxed_in": "r²SCAN", "starting_structure": "a calculated one from the Alexandria database"}, "values": {"filled_shells": {"Ni 3d": {"electrons_per_atom": 8.6, "centre_eV": -2.7, "lower_mark_eV": -4.7, "upper_mark_eV": -1.5}, "Mn 3d": {"electrons_per_atom": 5.4, "centre_eV": -3.4, "lower_mark_eV": -4.8, "upper_mark_eV": -1.5}, "Se 4p": {"electrons_per_atom": 4.9, "centre_eV": -3.83, "lower_mark_eV": -6.1, "upper_mark_eV": -1.2}}, "shares_within_0.3_eV_of_the_valence_band_top_percent": {"Se 4p": 71, "Mn 3d": 20, "Ni 3d": 6, "the rest": 3}, "shares_within_0.3_eV_of_the_conduction_band_bottom_percent": {"Ni 3d": 72, "Se 4p": 15, "Mn 3d": 2, "the rest": 12}, "shares_of_the_highest_filled_state_percent": {"Se 4p": 76, "Mn 3d": 22, "the rest": 2}, "shares_of_the_lowest_empty_state_percent": {"Ni 3d": 81, "Se 4p": 4, "the rest": 15}, "other_spins_edge_below_the_valence_band_top_eV": 0.24, "other_spins_edge_above_the_conduction_band_bottom_eV": 0.62, "top_and_bottom_have_opposite_spins": false}, "ground_state": {"method": "r²SCAN", "program": "our DFT code", "energy_above_hull_meV_per_atom": 12, "magnetic_order": "ferrimagnetic"}, "run_times": {"this_property": ["Our DFT code, r²SCAN single point with density of states (4 atoms, 405 k-points, 2,890-point k-mesh for the density of states, spin-polarised): 15 s on 16 vCPUs (AMD EPYC)."]}}